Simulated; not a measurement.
{"formula": "Th(SO4)(TeO3)", "space_group": "P2_1/c", "property": "effective masses", "method": {"name": "r²SCAN without spin–orbit coupling or phonons, as the bare bands' conductivity masses, averaged over each edge's carriers at 300 K", "program": "The DFT code and BoltzTraP2 26.3.1"}, "notes": ["A carrier's mass is the harmonic mean over directions.", "The distance to the next band is the least at one k-point, among the states within 0.1 eV of the edge.", "In reality an actinide's 5f bands are much changed by spin–orbit coupling and by correlation, which are left out, so the figures for any edge that is made of them are only a rough guide.", "Coordinates of k are in the reciprocal axes of the conventional cell.", "The remaining notes are on the crystal's structure and ground state.", "The gap in r²SCAN is typically 20 to 30% too narrow, by our tests."], "caution": "Some of these results are doubtful; see the notes after them.", "structure": {"cell": {"a": 7.058, "b": 9.672, "c": 8.831, "beta": 103.86}, "sites": [["Th", "4e", 0.2072, 0.0345, 0.3727], ["Te", "4e", 0.3463, 0.0937, 0.7811], ["S", "4e", 0.1123, 0.6849, 0.5176], ["O", "4e", 0.0445, 0.6006, 0.3768], ["O", "4e", 0.0534, 0.2329, 0.9202], ["O", "4e", 0.1089, 0.0531, 0.6348], ["O", "4e", 0.2303, 0.699, 0.9835], ["O", "4e", 0.2432, 0.5995, 0.6402], ["O", "4e", 0.3472, 0.2149, 0.2711], ["O", "4e", 0.4643, 0.0611, 0.6146]], "relaxed_in": "r²SCAN", "starting_structure": "a measured one from the Crystallography Open Database"}, "values": {"electron_mass_mₑ": 4.8, "electron_masses_by_direction_mₑ": {"along b": 3.0, "at 4° from a": 4.9, "at 4° from the normal to the ab plane": 10}, "electron_density_of_states_mass_mₑ": 5.3, "effective_density_of_conduction_states_at_300_K_per_cm3": 3e+20, "conduction_bottom_at": "zone-boundary point k = (0.5, 0, 0)", "distance_to_the_next_conduction_band_eV": 0.0, "hole_mass_mₑ": 4.8, "hole_masses_by_direction_mₑ": {"at 13° from [101]": 3.2, "along [10−1]": 5.2, "along b": 8.8}, "hole_density_of_states_mass_mₑ": 5.5, "effective_density_of_valence_states_at_300_K_per_cm3": 3.3e+20, "valence_top_at": "Γ", "distance_to_the_next_valence_band_eV": 0.0}, "ground_state": {"method": "r²SCAN", "program": "dft", "energy_above_hull_meV_per_atom": 0, "magnetic_order": "none"}, "notes_on_the_results": {"notes": ["The remaining notes are on the crystal's structure and ground state.", "Another structure of this formula, a measured one (COD 4334439) in space group P2_1/c too but with its atoms arranged differently, lies 8 meV per atom above the crystal."], "on_the_method": {"known_error": "We have no test on bands as narrow as its electrons' and holes', whose masses depend strongly on the functional, and whose real carriers often hop as small polarons."}}, "run_times": {"this_property": ["r²SCAN single point with band energies, 6 runs (40 atoms, 20 k-points): from 18 s (bands at 1 k-point) to 3.8 min (bands at 320 k-points) on 16 vCPUs (Intel Xeon), summing to 12 min.", "BoltzTraP2, band interpolation and Boltzmann transport (40 atoms, 18 bands, 477 irreducible k-points): 8 s on 4 vCPUs (AMD EPYC).", "Together these used 3.1 vCPU-hours."]}}